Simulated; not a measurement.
{"material": "amorphous SiO₂/largely crystalline HfO₂ with an oxide layer of 50% Ge and 50% Lu", "family": "dipole layers between amorphous silica and largely crystalline hafnia", "design": {"dopant": "Ge", "codopant": "Lu", "share": 50}, "added_cations_1e14_per_cm2": {"Ge": 3.63, "Lu": 3.63}, "method": "Learned potentials made this structure. NEP89 quenched the two films, and PET-MAD relaxed them, and then, with every mass set to 25 u, melted the middle of the stack at 5000 K, held it at 3200 K for 4.5 ps, cooled it to 1400 K in 9 ps and then to 100 K, and relaxed it. r²SCAN at 500 eV (PAW, Γ point, dipole correction) then relaxed it for up to 12 steps, towards 0.12 eV/Å. Atoms tagged 0 stayed where the potentials put them, and those tagged 2 moved as one body. The undoped stacks' and crystalline oxides' values were calculated beforehand in the DFT code, with the same PAW files. A threshold shift is the vacuum step of a blank, which is the same stack with a layer of HfO₂, less this stack's.", "check_against_measurements": "This method missed its check: for six elements, differences between mean shifts were 0.32 V off, where 0.25 was allowed and predicting no change gives 0.44. That supports a large change's direction, and not its size. The other quantities are unchecked. No measured shift was compared for Ge. No measured shift was compared for Lu.", "limits": "There is no silicon channel, gate metal or fixed charge, and the layer was put at the interface by hand. The potentials have no explicit long-range electrostatics. PET-MAD's energies favour large dipoles more than r²SCAN's do, so it probably exaggerates differences between layers. The slab's free faces can set its gap. The melt's height is fixed by an assumed volume for each oxide, which the added thickness mostly repeats.", "note": "This is one small glass. Its step scatters from glass to glass by 0.6 to 1.2 V, depending on the layer, so only the mean of many is a prediction. A state's shares are as the DFT code divides it among the atoms, and another division would give other shares.", "zero_of_the_shifts": "The blank only adds HfO₂ to HfO₂, which should shift nothing, yet its vacuum step lies 0.26 ± 0.05 V from that of the stack with no layer, for an unknown cause. So the zero of these shifts is unsure by about that much, and those from the blank were mostly more negative than the measured ones. This layer's mean shift is negative from the blank and positive from the stack with no layer, so the calculation doesn't show which way it moves a threshold.", "threshold_shift_of_all_cells_V": {"mean": -0.124, "standard_error": 0.075, "cells": 124, "mean_from_the_stack_with_no_layer": 0.142}, "r2SCAN": {"vacuum_step_hafnia_less_silica_eV": -0.084, "slab_gap_eV": 2.137, "highest_filled_state_shares": {"O": 0.94, "Si": 0.0, "Hf": 0.05, "Ge": 0.0, "Lu": 0.0}, "lowest_empty_state_shares": {"O": 0.57, "Si": 0.04, "Hf": 0.04, "Ge": 0.35, "Lu": 0.0}, "threshold_shift_V": -0.69, "largest_force_left_eV_per_angstrom": 0.499, "dopants": {"Ge": {"effective_coordination_number": 3.84, "oxygen_bond_angstrom": 1.756, "share_of_its_oxygens_on_Si": 0.38, "share_of_its_oxygens_on_Hf": 0.23}, "Lu": {"effective_coordination_number": 4.65, "oxygen_bond_angstrom": 2.145, "share_of_its_oxygens_on_Si": 0.19, "share_of_its_oxygens_on_Hf": 0.69}}, "Si_O_Si_bridges": 41, "oxygens_on_one_Si": 14, "O_O_bonds": 0}, "structure_from_the_learned_potentials": {"cell_angstrom": [10.5, 10.5, 29.0], "elements": "O O O O O O Si O O O O Si O Si O O O O O O Si Si O O O Si O O Si Si O O Si O O O Si Si O O O Si O Si O Si O O O O O Si Si Si O O Si Si O Si O Si O Si O O O Si O O O Si O O O Hf O O O Hf Hf Hf O O O Hf Hf O O O O O O O O O O O Hf O O Hf O Hf O Hf O O Hf Hf O O Hf O O Hf Hf Hf O O O O O Hf Hf Hf O O O O O O Hf O O O Hf Hf O O Hf Hf O O Ge O O O Lu Lu O O O Ge O Ge O Lu O O O Lu O O O Ge", "tags": "1000110101101101010001000110101111010011010010111001100011011011001000101211222212112122121222211111122121122121211221122221211112122112111222121111111111111111111111", "positions_angstrom": [[5.588, 1.611, 14.151], [0.661, 9.747, 8.14], [6.392, 0.08, 5.875], [7.056, 6.276, 7.765], [3.086, 1.395, 11.979], [6.684, 5.166, 10.034], [3.548, 4.322, 8.387], [0.867, 1.253, 10.421], [1.014, 5.761, 5.517], [1.728, 9.389, 10.551], [7.042, 6.986, 14.853], [2.032, 4.522, 5.816], [3.03, 7.787, 9.161], [6.261, 9.253, 9.871], [0.21, 8.219, 6.022], [8.515, 2.011, 9.403], [8.786, 9.761, 6.865], [3.756, 5.356, 9.58], [6.623, 9.384, 8.29], [3.448, 2.837, 9.034], [7.683, 5.137, 8.696], [3.172, 9.302, 9.777], [4.848, 4.446, 7.418], [6.923, 8.059, 5.94], [3.56, 4.6, 5.164], [10.339, 6.33, 9.496], [5.748, 6.36, 12.312], [0.083, 6.417, 7.929], [0.569, 10.26, 9.756], [8.781, 2.547, 7.89], [6.774, 7.798, 10.296], [2.862, 6.83, 11.645], [2.994, 8.066, 15.009], [2.17, 3.429, 17.911], [0.452, 0.403, 5.762], [0.915, 2.988, 12.473], [10.4, 6.648, 6.319], [6.131, 1.59, 6.443], [0.283, 6.398, 12.448], [10.036, 7.665, 10.369], [1.228, 3.154, 5.367], [1.825, 6.588, 12.878], [7.602, 1.926, 7.002], [0.953, 1.858, 6.328], [1.272, 5.747, 9.958], [5.069, 4.354, 5.811], [9.011, 5.471, 9.643], [4.696, 9.364, 10.316], [5.893, 9.114, 13.139], [2.431, 1.623, 6.938], [10.278, 2.245, 7.382], [1.482, 1.501, 11.947], [8.46, 0.832, 10.556], [3.51, 1.493, 8.13], [5.62, 2.829, 5.491], [5.017, 1.381, 7.596], [9.619, 7.432, 11.956], [6.864, 6.409, 11.14], [8.871, 6.285, 5.832], [2.714, 6.468, 10.084], [9.481, 10.164, 10.055], [7.275, 6.494, 6.174], [8.255, 6.549, 11.981], [3.652, 6.987, 18.769], [2.263, 4.556, 7.428], [8.531, 4.134, 7.758], [6.988, 0.018, 10.614], [10.399, 9.663, 6.695], [6.222, 5.468, 5.419], [3.064, 0.186, 8.939], [2.049, 6.597, 18.757], [7.186, 9.444, 6.754], [1.04, 0.417, 13.105], [4.075, 10.183, 23.823], [3.978, 1.468, 16.377], [8.688, 7.189, 18.73], [9.312, 2.537, 21.822], [7.572, 7.743, 23.778], [7.577, 10.186, 23.826], [5.823, 3.784, 23.406], [5.945, 2.19, 19.576], [7.574, 1.126, 22.301], [9.185, 0.973, 17.755], [7.683, 1.115, 20.188], [4.073, 2.49, 23.773], [9.246, 2.651, 16.369], [4.078, 6.371, 22.3], [9.324, 0.007, 22.012], [9.788, 3.557, 18.079], [4.072, 4.934, 23.831], [10.389, 8.686, 19.02], [2.318, 2.53, 21.821], [0.578, 4.93, 23.836], [9.32, 7.784, 21.82], [5.826, 0.008, 22.009], [10.133, 6.362, 17.176], [0.988, 4.011, 20.083], [5.863, 0.756, 18.091], [2.748, 2.931, 19.823], [7.381, 6.507, 20.106], [0.335, 1.199, 20.176], [5.827, 9.036, 23.398], [5.82, 2.534, 21.818], [5.6, 2.658, 16.056], [7.573, 4.935, 23.835], [9.358, 3.756, 20.075], [2.229, 5.243, 13.679], [0.568, 2.488, 23.776], [9.322, 3.785, 23.41], [5.874, 5.316, 19.217], [5.826, 5.255, 22.016], [4.045, 1.359, 20.092], [7.574, 6.374, 22.306], [4.33, 6.518, 20.177], [7.377, 3.834, 19.919], [2.328, 9.032, 23.398], [0.578, 6.368, 22.303], [9.36, 0.029, 19.46], [7.979, 9.063, 18.532], [2.334, 7.78, 21.814], [7.567, 2.492, 23.778], [4.082, 7.741, 23.771], [9.326, 5.258, 22.023], [4.314, 10.145, 17.329], [4.074, 1.122, 22.298], [0.858, 5.063, 18.286], [9.885, 5.73, 19.615], [2.102, 0.012, 17.643], [8.314, 10.268, 14.779], [0.583, 7.739, 23.77], [4.431, 3.901, 19.925], [2.326, 5.252, 22.013], [9.325, 9.037, 23.403], [0.21, 9.116, 16.025], [2.61, 2.59, 14.668], [0.576, 10.179, 23.829], [10.234, 10.008, 14.355], [1.341, 8.657, 17.605], [0.405, 4.084, 15.413], [2.322, 0.004, 22.01], [0.573, 1.12, 22.303], [2.324, 3.784, 23.406], [7.26, 6.099, 17.602], [5.827, 7.783, 21.814], [5.772, 7.489, 13.699], [9.579, 8.734, 12.867], [5.68, 9.338, 16.292], [5.861, 3.447, 17.939], [1.863, 1.809, 16.57], [7.04, 0.358, 13.238], [3.239, 9.663, 15.233], [4.633, 6.134, 17.815], [8.554, 1.31, 12.064], [6.946, 5.599, 15.92], [4.277, 7.212, 14.531], [1.473, 3.704, 13.974], [7.442, 1.966, 16.045], [3.658, 0.854, 13.903], [2.342, 7.421, 16.318], [3.55, 8.588, 18.481], [8.466, 4.645, 15.672], [7.481, 10.25, 16.818], [0.017, 1.446, 15.453], [1.899, 7.931, 13.784], [5.688, 4.523, 15.428], [9.933, 5.886, 15.339]]}, "structure_after_r2SCAN": {"cell_angstrom": [10.5, 10.5, 29.0], "elements": "O O O O O O Si O O O O Si O Si O O O O O O Si Si O O O Si O O Si Si O O Si O O O Si Si O O O Si O Si O Si O O O O O Si Si Si O O Si Si O Si O Si O Si O O O Si O O O Si O O O Hf O O O Hf Hf Hf O O O Hf Hf O O O O O O O O O O O Hf O O Hf O Hf O Hf O O Hf Hf O O Hf O O Hf Hf Hf O O O O O Hf Hf Hf O O O O O O Hf O O O Hf Hf O O Hf Hf O O Ge O O O Lu Lu O O O Ge O Ge O Lu O O O Lu O O O Ge", "tags": "1000110101101101010001000110101111010011010010111001100011011011001000101211222212112122121222211111122121122121211221122221211112122112111222121111111111111111111111", "positions_angstrom": [[5.649, 1.778, 13.831], [0.661, 9.747, 8.14], [6.392, 0.08, 5.875], [7.056, 6.276, 7.765], [3.166, 1.255, 11.677], [6.656, 5.187, 10.014], [3.548, 4.322, 8.387], [0.871, 1.25, 10.215], [1.014, 5.761, 5.517], [1.727, 9.368, 10.517], [6.986, 7.33, 14.589], [2.032, 4.522, 5.816], [2.923, 7.75, 9.079], [6.294, 9.24, 9.86], [0.21, 8.219, 6.022], [8.537, 1.962, 9.375], [8.786, 9.761, 6.865], [3.778, 5.371, 9.582], [6.623, 9.384, 8.29], [3.448, 2.837, 9.034], [7.683, 5.137, 8.696], [3.156, 9.264, 9.71], [4.848, 4.446, 7.418], [6.923, 8.059, 5.94], [3.56, 4.6, 5.164], [10.375, 6.201, 9.502], [5.648, 6.61, 12.146], [0.083, 6.417, 7.929], [0.567, 10.222, 9.717], [8.781, 2.547, 7.89], [6.986, 7.853, 10.301], [2.594, 6.913, 11.547], [2.968, 8.245, 14.861], [2.245, 3.387, 17.532], [0.452, 0.403, 5.762], [1.141, 3.018, 12.112], [10.4, 6.648, 6.319], [6.131, 1.59, 6.443], [0.094, 6.266, 13.092], [10.243, 7.38, 10.641], [1.228, 3.154, 5.367], [1.82, 6.607, 12.916], [7.602, 1.926, 7.002], [0.953, 1.858, 6.328], [1.289, 5.539, 9.886], [5.069, 4.354, 5.811], [8.991, 5.456, 9.654], [4.702, 9.216, 10.227], [5.664, 9.461, 13.039], [2.431, 1.623, 6.938], [10.278, 2.245, 7.382], [1.572, 1.449, 11.698], [8.498, 0.782, 10.502], [3.51, 1.493, 8.13], [5.62, 2.829, 5.491], [5.017, 1.381, 7.596], [9.53, 7.282, 12.102], [6.854, 6.432, 11.092], [8.871, 6.285, 5.832], [2.65, 6.43, 10.008], [9.491, 10.057, 10.073], [7.275, 6.494, 6.174], [8.205, 6.38, 12.025], [3.735, 6.942, 18.446], [2.263, 4.556, 7.428], [8.531, 4.134, 7.758], [6.996, 0.026, 10.609], [10.399, 9.663, 6.695], [6.222, 5.468, 5.419], [3.064, 0.186, 8.939], [2.141, 6.5, 18.44], [7.186, 9.444, 6.754], [1.037, 0.42, 12.84], [4.177, 10.113, 23.458], [4.186, 1.498, 16.234], [8.714, 7.152, 18.437], [9.414, 2.466, 21.457], [7.674, 7.673, 23.413], [7.679, 10.116, 23.461], [5.925, 3.714, 23.041], [6.057, 2.184, 19.28], [7.676, 1.056, 21.936], [9.223, 0.814, 17.495], [7.819, 1.11, 19.853], [4.175, 2.42, 23.408], [9.307, 2.295, 16.207], [4.18, 6.3, 21.935], [9.427, -0.064, 21.647], [9.84, 3.529, 17.64], [4.174, 4.863, 23.466], [10.439, 8.586, 18.765], [2.42, 2.46, 21.456], [0.68, 4.86, 23.471], [9.422, 7.714, 21.455], [5.929, -0.063, 21.644], [10.415, 6.269, 16.444], [1.044, 3.935, 19.692], [6.072, 0.668, 17.952], [2.832, 2.861, 19.487], [7.438, 6.45, 19.74], [0.423, 1.098, 19.798], [5.929, 8.965, 23.033], [5.922, 2.464, 21.453], [5.652, 2.799, 15.684], [7.675, 4.865, 23.47], [9.444, 3.697, 19.72], [2.412, 5.246, 13.513], [0.67, 2.418, 23.411], [9.424, 3.715, 23.045], [5.932, 5.255, 18.872], [5.928, 5.184, 21.651], [4.121, 1.278, 19.659], [7.676, 6.303, 21.941], [4.415, 6.412, 19.822], [7.477, 3.811, 19.563], [2.43, 8.962, 23.034], [0.68, 6.297, 21.938], [9.426, -0.092, 19.292], [8.022, 9.014, 18.304], [2.436, 7.709, 21.449], [7.669, 2.422, 23.414], [4.184, 7.671, 23.406], [9.428, 5.188, 21.659], [4.404, 10.248, 17.357], [4.176, 1.051, 21.933], [0.974, 4.979, 17.905], [9.94, 5.661, 19.098], [2.236, 0.065, 17.546], [8.464, 10.294, 14.684], [0.685, 7.668, 23.405], [4.51, 3.831, 19.575], [2.428, 5.182, 21.648], [9.427, 8.967, 23.039], [0.354, 9.15, 15.898], [2.836, 2.558, 14.367], [0.678, 10.109, 23.464], [10.378, 9.988, 14.218], [1.486, 8.708, 17.492], [0.455, 4.016, 14.852], [2.425, -0.066, 21.645], [0.676, 1.05, 21.938], [2.426, 3.714, 23.041], [7.453, 6.102, 17.165], [5.929, 7.713, 21.449], [5.675, 7.779, 13.495], [9.504, 8.65, 12.869], [5.57, 9.319, 16.161], [5.96, 3.436, 17.598], [2.073, 1.706, 16.252], [7.189, 0.501, 13.185], [3.125, 9.839, 15.004], [4.766, 6.172, 17.458], [8.681, 1.337, 11.974], [6.995, 5.823, 15.482], [4.172, 7.377, 14.225], [1.731, 3.631, 13.612], [7.448, 1.981, 15.724], [3.897, 0.708, 13.53], [2.487, 7.515, 16.18], [3.621, 8.565, 18.324], [8.457, 4.95, 14.814], [7.435, 10.131, 16.618], [0.205, 1.379, 15.205], [1.777, 8.001, 13.715], [5.788, 4.684, 15.057], [10.077, 5.546, 14.9]]}, "run_times": ["melt and quench of 2 cells with the learned potential PET-MAD, 64 runs (166 atoms): 2,081 to 5,269 s each on 4 vCPUs (AMD EPYC, Intel Xeon).", "r²SCAN relaxation, 128 runs (166 atoms): 111 to 739 s each on 16 vCPUs (AMD EPYC, Intel Xeon).", "HSE06 single point, 4 runs (166 atoms): 415 to 2,049 s each on 16 vCPUs (AMD EPYC, Intel Xeon)."]}